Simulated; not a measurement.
{"formula": "BaZrN2", "space_group": "P4/nmm", "property": "Bader charges", "method": {"name": "r²SCAN, with Bader's analysis of the density", "program": "our DFT code", "known_error": "In our tests on over 100 crystals, our DFT code's and VASP's mean charges of an element differed by 0.01 e in the median, and by about 0.3 e at most, in perchlorates, where our DFT code's match a calculation with all the electrons."}, "notes": ["A Bader charge is not an oxidation state: in a salt it's usually smaller, and in an alloy it also counts how the atoms share the space.", "Our own script averages the atoms' charges, and gives any maximum of the density on a bond between two like atoms of a non-metal or metalloid to those atoms.", "The remaining notes are on the crystal's structure and ground state.", "The gap in r²SCAN is typically 20 to 30% too narrow, by our tests."], "caution": "The crystal's structure or ground state is in some doubt; see the notes after the results.", "values": {"mean_charges_e": {"Ba": 1.39, "Zr": 2.21, "N": -1.8}, "mean_basin_volumes_Å3": {"Ba": 25.8, "Zr": 11.9, "N": 17.7}}, "structure": {"origin_choice": 2, "cell": {"a": 4.17, "c": 8.401}, "sites": [["Ba", "2c", 0.25, 0.25, 0.3481], ["Zr", "2c", 0.25, 0.25, 0.9124], ["N", "2a", 0.75, 0.25, 0], ["N", "2c", 0.25, 0.25, 0.6754]], "relaxed_in": "r²SCAN", "starting_structure": "a calculated one from the Materials Project"}, "ground_state": {"method": "r²SCAN", "program": "our DFT code", "energy_above_hull_meV_per_atom": 0, "magnetic_order": "none"}, "notes_on_the_results": {"notes": ["The remaining notes are on the crystal's structure and ground state.", "Learned potentials relaxed some other structures of this formula and put them higher, and DFT didn't calculate them, so one may still be lower."]}, "run_times": {"this_property": ["Our DFT code, r²SCAN single point with Bader charges (8 atoms, 294 k-points): 6 s on 4 vCPUs (AMD EPYC)."]}}